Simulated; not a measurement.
{"property": "binding energies and charge levels of a defect pair", "host": "wurtzite GaN", "formula": "GaN", "space_group": "P6_3mc", "defect": "Ca on a site of Ga next to Zn on a site of Ga", "symbol": "Ca_Ga–Zn_Ga", "method": "The defects' values and the gaps are calculated by DFT, and not measured. The main ones are the hybrid HSE06's, with r²SCAN's beside them where those were obtained. The program is the DFT code (and for some runs version 0.2.0), a plane-wave PAW code, at 420 eV, with one mean-value k-point in each supercell. In every functional the cell is held at r²SCAN's lattice, and the host's sites and the distances between them are r²SCAN's. At each charge r²SCAN relaxed many starts in the small cell (sites, bonds made or broken, spins and random moves), and the best of those in the main cell. HSE06 then relaxed the best few at the charges that might be stable, with further starts where a carrier might settle on one atom. Charged cells have Kumagai and Oba's correction (Phys. Rev. B 89, 195205), by our own code, with the static permittivity. Band edges are the perfect crystal's in the same functional, a hybrid's from a coarse mesh plus r²SCAN's change to a fine one, and they aren't shifted to the measured gap. As a check of the size, r²SCAN's lowest structures were relaxed again in the large cell. There is no spin–orbit coupling, dispersion term or vibrational energy. Each run's spin is collinear and fixed. Open shells with no net spin were tried only on dangling bonds in a covalent crystal, or where some moments had turned over by themselves. Holes on separate anions were mostly tried only with parallel spins, so their net spin is undecided.", "known_error": "Against 60 measured levels of pairs, most of them in Si and none a deep one in an oxide, this method's HSE06 missed by 0.09 eV on average and by at most 0.42, so close levels or spins may be in the wrong order, and 14 of the 60 came out metastable or at or beyond a band's edge. Against 18 measured binding energies HSE06 missed by 0.21 eV on average and by at most 0.74, nearly always binding too strongly. Other functionals' values weren't checked against measurements. Levels in wide-gap oxides and nitrides are probably less sure, since they move with the share of exact exchange. The large cell moved about 95% of r²SCAN's levels and bindings by 0.09 eV or less, though it tends to move a layered host's further. Searching 61 defects again, with three times the random moves, found a lower state in HSE06 for 5 of them, by 0.2 to 0.5 eV, and at 7 of 183 stable charges.", "definitions": "The two parts are nearest neighbours of their kinds of site, and an interstitial lies beside its partner or on an atom beside it. A binding energy is the separate parts' energy less the pair's, so it's positive where they attract. At a fixed charge the parts share it in the cheapest way that their counted states allow, which may leave a hole (h⁺) or an electron (e⁻) to the crystal. At a given Fermi level each has its own stable charge, and electrons come and go at that level. A neutral defect is the lowest of its neutral state and its charged ones with their carriers given to the crystal, at the band's edge or self-trapped. Each charge has the lowest sites, shape and spin that were found for it, so a level may join states on unlike sites. Levels are thermodynamic. Stable charges, structures and unlabelled values are HSE06's. A level at or just beyond an edge is of a localised state, and may lie inside the real gap, above all where HSE06's is too narrow. Another functional's values are for the same charges, from its own valence band, and may lie outside its own gap. They're left out where no such state was obtained in it, or its lowest isn't counted. A state isn't counted if a carrier has over 30% of its weight spread on the far half of the atoms, so shallow, hydrogen-like levels are missing, and such a donor or acceptor shows as charged across the gap. Nor is one in which the host breaks down at an extreme charge, by joining its anions with more holes than the parts bring or by further atoms leaving their sites, though most that have a milder charge's shape do count, as do most pairs with v_O at +2. Such states weren't searched in full. A state's energy is its cell's less the perfect cell's, with its electrons exchanged at the valence band's top and no reservoir for its atoms. Its nearest atoms are in Å from its middle. An atom's moment is the spin in its share of the cell, which can be a neighbour's dangling bond's. A small v is a vacancy.", "notes_with_values_in_HSE06_unless_they_name_another_method": ["Some of these results are doubtful; see the notes after them."], "band_gap_eV": {"HSE06": 3.2, "r2SCAN": 2.35}, "binding_energies": {"at_fixed_charge": [{"reaction": "Ca_Ga(+1) + Zn_Ga(0) → Ca_Ga–Zn_Ga(+1)", "binding_eV": {"HSE06": 0.93}}, {"reaction": "Ca_Ga(0) + Zn_Ga(-1) → Ca_Ga–Zn_Ga(-1)", "binding_eV": {"HSE06": 0.4, "r2SCAN": 0.34, "r2SCAN_in_the_large_cell": 0.35}}, {"reaction": "Ca_Ga(-1) + Zn_Ga(-1) → Ca_Ga–Zn_Ga(-2)", "binding_eV": {"HSE06": -0.48, "r2SCAN": -0.47, "r2SCAN_in_the_large_cell": -0.46}}], "by_fermi_level_in_HSE06": [{"fermi_level": "the valence band's top", "reaction": "Ca_Ga(+1) + Zn_Ga(0) → Ca_Ga–Zn_Ga(+1)", "binding_eV": {"HSE06": 0.93}}, {"fermi_level": "mid-gap", "reaction": "Ca_Ga(-1) + Zn_Ga(-1) → Ca_Ga–Zn_Ga(-2)", "binding_eV": {"HSE06": -0.48}}, {"fermi_level": "the conduction band's bottom", "reaction": "Ca_Ga(-1) + Zn_Ga(-1) → Ca_Ga–Zn_Ga(-2)", "binding_eV": {"HSE06": -0.48}}], "between_neutral_defects_in_HSE06": {"binding_eV": {"HSE06": 0.47}, "with_their_carriers_in_the_crystal": []}, "further_apart_in_r2SCAN": {"charge": -2, "about": "Some pairings beyond nearest neighbours, on the nearest pair's kinds of site, each relaxed once at its spin, with no search. A negative energy means that it's bound more strongly.", "pairings": [{"sites_apart_Å": 4.5, "energy_above_the_nearest_pair_eV": {"r2SCAN": -0.2}}, {"sites_apart_Å": 4.5, "energy_above_the_nearest_pair_eV": {"r2SCAN": -0.19}}, {"sites_apart_Å": 4.5, "energy_above_the_nearest_pair_eV": {"r2SCAN": -0.18}}]}}, "stable_charges_in_HSE06": [1, -1, -2], "charge_transition_levels": [{"transition": "(+1/-1)", "above_valence_band_eV": {"HSE06": 0.45}, "below_conduction_band_in_HSE06_eV": 2.75}, {"transition": "(-1/-2)", "above_valence_band_eV": {"HSE06": 1.37, "r2SCAN": 0.97, "r2SCAN_in_the_large_cell": 0.97}, "below_conduction_band_in_HSE06_eV": 1.83}], "levels_of_metastable_charges_between": [{"transition": "(+1/0)", "above_valence_band_eV": {"HSE06": 0.49}, "below_conduction_band_in_HSE06_eV": 2.71}, {"transition": "(0/-1)", "above_valence_band_eV": {"HSE06": 0.41, "r2SCAN": 0.15, "r2SCAN_in_the_large_cell": 0.17}, "below_conduction_band_in_HSE06_eV": 2.78}], "parts_alone": {"Ca_Ga": {"stable_charges_in_HSE06": [1, 0, -1], "charge_transition_levels": [{"transition": "(+1/0)", "above_valence_band_eV": {"HSE06": 0.03}, "below_conduction_band_in_HSE06_eV": 3.17}, {"transition": "(0/-1)", "above_valence_band_eV": {"HSE06": 0.49, "r2SCAN": 0.16, "r2SCAN_in_the_large_cell": 0.16}, "below_conduction_band_in_HSE06_eV": 2.71}]}, "Zn_Ga": {"stable_charges_in_HSE06": [0, -1], "charge_transition_levels": [{"transition": "(0/-1)", "above_valence_band_eV": {"HSE06": 0.34, "r2SCAN": 0.2, "r2SCAN_in_the_large_cell": 0.19}, "below_conduction_band_in_HSE06_eV": 2.86}]}}, "states": [{"method": "HSE06", "charge": 1, "stable_for_fermi_levels_eV": [0.0, 0.45], "net_spin_μB": 1, "structure": "One N lies between the sites, with 1 N at 1.38 Å, 2 Ga at 2.03 to 2.04 Å and 1 Zn at 2.05 Å. One Ca lies 0.37 Å from a 4-fold site of Ga, with 4 N at 2.23 to 2.56 Å. One Zn lies 0.45 Å from a 4-fold site of Ga, with 4 N at 1.89 to 2.16 Å. A 4-fold site of N is empty, 1.03 Å from the N, 4.57 Å from the Ca and 2.10 Å from the Zn. Its largest moments, in μB, are 0.41 on N and 0.38 on N.", "energy_eV": {"HSE06": 2435.074}, "of_which_Kumagai_Oba_correction_eV": 0.183, "nearest_atoms": ["N 0.79 -0.78 -0.53", "Ca -2.77 0.35 0.20", "Zn 0.27 0.85 0.60", "N -0.59 -0.77 -0.53", "N 0.13 2.48 -0.33", "N 0.13 0.52 2.46", "Ga 1.61 -2.40 0.39", "Ga 1.62 -0.42 -2.37", "N -3.03 2.51 -0.32", "N -4.77 -0.50 -0.32", "N -3.04 0.49 2.44", "Ga 3.61 0.70 0.50", "N 0.12 -3.39 -0.29"], "next_state_found": {"method": "HSE06", "higher_by_eV": {"HSE06": 0.61}, "net_spin_μB": 3, "structure": "One Ca lies on a 4-fold site of Ga, with 4 N at 2.20 to 2.28 Å. One Zn lies on a 4-fold site of Ga, with 4 N at 2.00 to 2.03 Å. Those two atoms are 3.22 Å apart. Its largest moments, in μB, are 0.74 on N, 0.73 on N, 0.70 on N, 0.13 on Ca and 0.13 on N."}}, {"method": "HSE06", "charge": 0, "stable_for_fermi_levels_eV": null, "net_spin_μB": 2, "structure": "One Ca lies on a 4-fold site of Ga, with 4 N at 2.21 to 2.26 Å. One Zn lies on a 4-fold site of Ga, with 4 N at 2.00 to 2.02 Å. Those two atoms are 3.17 Å apart. Its largest moments, in μB, are 0.77 on N, 0.73 on N and 0.10 on N.", "energy_eV": {"HSE06": 2435.562}, "of_which_Kumagai_Oba_correction_eV": 0}, {"method": "HSE06", "charge": -1, "stable_for_fermi_levels_eV": [0.45, 1.37], "net_spin_μB": 1, "structure": "One Ca lies on a 4-fold site of Ga, with 4 N at 2.21 to 2.26 Å. One Zn lies on a 4-fold site of Ga, with 4 N at 2.00 to 2.03 Å. Those two atoms are 3.10 Å apart. Its largest moments, in μB, are 0.77 on N.", "energy_eV": {"HSE06": 2435.976}, "of_which_Kumagai_Oba_correction_eV": 0.141, "nearest_atoms": ["Ca -0.77 0.44 1.27", "Zn 0.77 -0.44 -1.27", "N 2.42 0.53 -1.84", "N 0.75 -2.36 -1.84", "N -0.92 0.53 -1.76", "N 1.10 -0.64 0.73", "N -2.66 -0.55 0.71", "N -0.84 2.58 0.71", "N -0.84 0.48 3.53"], "next_state_found": {"method": "HSE06", "higher_by_eV": {"HSE06": 0.04}, "net_spin_μB": 1, "structure": "One Ca lies on a 4-fold site of Ga, with 4 N at 2.20 to 2.25 Å. One Zn lies on a 4-fold site of Ga, with 4 N at 2.00 to 2.03 Å. Those two atoms are 3.17 Å apart. Its largest moments, in μB, are 0.75 on N."}}, {"method": "HSE06", "charge": -2, "stable_for_fermi_levels_eV": [1.37, 3.2], "net_spin_μB": 0, "structure": "One Ca lies on a 4-fold site of Ga, with 4 N at 2.20 to 2.23 Å. One Zn lies on a 4-fold site of Ga, with 4 N at 1.97 to 2.04 Å. Those two atoms are 3.20 Å apart.", "energy_eV": {"HSE06": 2437.345}, "of_which_Kumagai_Oba_correction_eV": 0.638, "nearest_atoms": ["Ca -0.78 0.45 -1.32", "Zn 0.78 -0.45 1.32", "N -0.88 0.51 0.88", "N 2.44 0.51 0.62", "N 0.78 -2.36 0.62", "N 0.79 -0.45 3.36", "N 1.04 -0.60 -2.04", "N -2.63 -0.57 -2.02", "N -0.81 2.57 -2.02"]}], "search": {"charges_tried": [-4, -3, -2, -1, 0, 1, 2, 3, 4, 5, 6], "r2SCAN_relaxations_in_the_small_cell": 482, "r2SCAN_relaxations_in_the_main_cell": 36, "HSE06_relaxations": 29}, "host_crystal": {"lattice": "relaxed in r²SCAN", "primitive_cell_Å": ["3.1830 0.0000 0.0000", "-1.5915 2.7566 0.0000", "0.0000 0.0000 5.1833"], "atoms_Å": ["Ga 0.0000 1.8377 0.0001", "Ga 1.5915 0.9189 2.5917", "N 0.0000 1.8377 1.9530", "N 1.5915 0.9189 4.5447"], "static_permittivity_in_r2SCAN_xx_yy_zz": [9.6, 9.6, 10.6], "supercells": {"small": {"atoms": 72, "nearest_image_Å": 9.9}, "main": {"atoms": 156, "nearest_image_Å": 12.6, "matrix": [[3, -1, 1], [-2, -3, 2], [1, -2, -2]], "k_point": [0.23, 0.27, 0.25]}, "large": {"atoms": 312, "nearest_image_Å": 16.4}}}, "notes_on_the_results": {"notes_with_values_in_HSE06_unless_they_name_another_method": ["Ca_Ga–Zn_Ga(+1) has more of the host's atoms off their sites than at -2, so its further carriers may be held by the rearranged host as much as by the defect."]}, "run_times": ["search of many r²SCAN relaxations, four at a time, in the small cell, 15 runs (72 atoms): 437 to 1,516 s each on 16 vCPUs (AMD EPYC).", "r²SCAN relaxation, in the main cell, 41 runs: 49 to 4,053 s each on 8 vCPUs (AMD EPYC, Intel Xeon).", "HSE06 band edges, in the primitive cell (4 atoms): 11 s on 32 vCPUs (AMD EPYC).", "r²SCAN band edges, in the primitive cell, 2 runs (4 atoms): 6 to 9 s each on 32 vCPUs (AMD EPYC).", "HSE06 relaxation, in the main cell, 30 runs: 6 to 36 s each on one H100.", "r²SCAN relaxation, in the main cell, which ended unfinished: 2,106 s on 8 vCPUs (AMD EPYC).", "r²SCAN relaxation, in the large cell: 58 s on 32 vCPUs (AMD EPYC).", "r²SCAN relaxation, in the large cell, 4 runs: 6 to 13 s each on one H100."]}